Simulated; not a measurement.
{"formula": "LaSb", "space_group": "Fm-3m", "property": "plasma frequency and Fermi velocity", "method": {"name": "r²SCAN+rVV10", "program": "The DFT code and BoltzTraP2 26.3.1", "known_error": "In our tests on 28 metals, its plasma frequencies missed the measured ones by 13% in the median and were mostly too high, most of all in the magnets Fe and FeSn, at 1.7 and 2.6 times the measured."}, "notes": ["BoltzTraP2 interpolated the bands from 256 irreducible k-points. The sums over the Fermi surface are at 300 K, without spin–orbit coupling. The plasma frequency is Drude's, unscreened. All electrons are taken to have one mean free path λ, which isn't calculated. Correlations that make electrons heavier are left out."], "caution": "Some of these results are doubtful; see the notes after them.", "values": {"plasma_frequency_eV": 0.97, "rms_fermi_velocity_1e5_m_per_s": 4.11, "resistivity_times_mean_free_path_1e-16_ohm_m2": 227}, "structure": {"cell": {"a": 6.532}, "sites": [["La", "4a", 0, 0, 0], ["Sb", "4b", 0.5, 0.5, 0.5]], "relaxed_in": "r²SCAN+rVV10", "starting_structure": "a measured one from the Crystallography Open Database"}, "ground_state": {"method": "r²SCAN+rVV10", "program": "dft", "energy_above_hull_meV_per_atom": 0, "magnetic_order": "none"}, "notes_on_the_results": {"notes": ["In this method it has few carriers, whose number rests on a slight overlap of the bands, so these figures are only rough.", "The remaining notes are on the crystal's structure and ground state.", "Spin–orbit coupling takes the ground state's density of states at the Fermi level from 0.07 to 0.10 per eV per atom."]}, "run_times": {"this_property": ["r²SCAN+rVV10 single point with band energies, 5 runs (2 atoms, 9×9×9 k-mesh): from 4 s (bands at 45 k-points) to 7 s (bands at 320 k-points) on 4 vCPUs, summing to 26 s.", "BoltzTraP2, band interpolation and Boltzmann transport, 3 runs (2 atoms, 4 bands): from 5 s (45 irreducible k-points) to 5 s (256 irreducible k-points) on 4 vCPUs (Intel Xeon), summing to 15 s.", "Together these used 2.7 vCPU-minutes."]}}